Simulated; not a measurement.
{"material": "amorphous Si₂₆Ge₂₄Te₂₆Se₂₄", "family": "selector and phase-change alloys", "design": {"base": "Ge", "second": "Te", "second_percent": 26, "third": "Se", "third_percent": 24, "fourth": "Si", "fourth_percent": 26}, "nominal_atomic_percent": {"Ge": 24.0, "Se": 24.0, "Si": 26.0, "Te": 26.0}, "method": "One cell of this glass, which learned potentials quenched from the melt and DFT then relaxed. One cell's values scatter about the glass's. The melts were cooled under a load, which was chosen to bring six trial glasses near their measured densities. So fast a quench leaves more disorder than a real glass has, and the composition may really crystallise or unmix. VASP then calculated the cells in r²SCAN+rVV10 at one k-point, without spin. A cell counts as relaxed if no force is over 0.15 eV/Å. A learned potential proposes how the ions follow a strain or a field, and directions in which it slides are pinned. That can leave one cell's modulus a fifth too high. The moduli are Voigt's averages, an upper bound. Neighbours are counted within 0.4 Å of the sum of their covalent radii but not across four-membered rings, and their means are over the atoms. The mean bond length averages each kind of bond's median. The formation energy is from the elements' crystals and molecules, whose runs had their own cutoff and k-meshes, with no correction. The electrons' responses are plain r²SCAN's. The spectrum is of independent electrons on a finer mesh, with the empty bands raised by HSE06's shift. Tauc's line is fitted where α is 100,000 to 400,000 per cm. The index is at 1550 nm, from that spectrum alone. The index leaves out the defects' absorption, below the Tauc gap or under 0.25 eV in r²SCAN. A nearly gapless cell's index can be a fifth from the others'.", "check_against_measurements": {"summary": "Against measurements on chalcogenide films and glasses, this method's mean error, and its root-mean-square error in a change, were: density 3% low and 4% (32 cases, and 1 with no value); Young's modulus 14% low and 20% (32 cases); index 7% high and 11% (18 cases); dielectric constant κ 4% high and 24% (8 cases, and 2 with no value); Tauc gap 22% low and 29% (27 cases). Over amorphous materials of all sorts, they were 1% high and 2% for 50 bond lengths, and 1% high and 13% for 53 coordination numbers. Between like materials the Tauc gap did no better than predicting no change. There were too few cases to judge dielectric constant κ. No formation energy or thermal conductivity was compared.", "properties": {"density": {"bar": "met", "least_change_taken_as_resolved": "10%"}, "Young's modulus": {"bar": "missed, with an error in a change of 20%, against a bar of 13% and 44% for predicting no change", "least_change_taken_as_resolved": "22%"}, "refractive index": {"bar": "missed, with an error in a change of 11%, against a bar of 3.5% and 22% for predicting no change", "least_change_taken_as_resolved": "13%"}, "mean bond length": {"bar": "missed, with an error in a change of 2.7% among films, against a bar of 2% and 22% for predicting no change", "least_change_taken_as_resolved": "4%"}, "mean coordination number": {"bar": "missed, with an error in a change of 13% (15% among films), against a bar of 10% and 69% for predicting no change", "least_change_taken_as_resolved": "17%"}}, "failed": {"Tauc gap, between like materials": "an error in a change of 29%, against a bar of 9% and 24% for predicting no change"}}, "atoms_in_the_cell": {"Ge": 24, "Se": 24, "Si": 26, "Te": 26}, "density_g_per_cm3": 4.2, "youngs_modulus_gpa": 25.253, "mean_coordination": 2.96, "mean_bond_length_angstrom": 2.455, "formation_energy_ev_per_atom": -0.069, "static_dielectric_constant": 11.258, "refractive_index": 3.043, "tauc_gap_ev": 1.203, "bulk_modulus_gpa": 18.254, "shear_modulus_gpa": 9.947, "electronic_dielectric_constant": 8.385, "hse06_gap_between_levels_at_gamma_ev": 1.223, "failures": [], "structure_from_the_learned_potential": {"cubic_cell_side_angstrom": 14.421, "positions_angstrom": {"Ge": [[3.997, 12.313, 8.673], [7.389, 8.66, 2.274], [8.767, 13.456, 14.402], [5.382, 3.889, 12.624], [7.208, 2.399, 1.397], [6.517, 12.866, 3.351], [4.858, 3.019, 1.789], [8.582, 2.788, 5.39], [11.343, 6.768, 12.835], [1.754, 5.444, 1.326], [6.572, 14.364, 10.475], [7.912, 0.104, 2.097], [2.117, 4.681, 4.947], [1.694, 10.566, 12.441], [6.512, 13.948, 5.655], [4.359, 11.719, 12.122], [12.091, 12.046, 11.936], [5.766, 7.041, 0.979], [10.735, 11.199, 1.844], [1.098, 7.264, 14.182], [8.532, 0.624, 6.812], [4.243, 5.384, 1.972], [3.423, 0.406, 12.989], [10.57, 4.799, 0.693]], "Se": [[7.494, 4.431, 7.115], [10.819, 7.177, 0.718], [12.772, 2.594, 5.339], [7.197, 8.414, 8.853], [11.201, 4.31, 8.114], [14.051, 5.285, 11.114], [8.255, 4.663, 10.482], [11.208, 5.594, 4.478], [8.616, 11.14, 6.549], [1.564, 10.55, 2.097], [9.873, 12.029, 10.58], [13.995, 6.334, 7.073], [13.949, 10.04, 6.38], [10.72, 4.457, 12.771], [5.38, 13.468, 13.832], [2.52, 8.369, 5.74], [1.302, 3.235, 8.426], [12.542, 10.266, 0.579], [8.007, 7.854, 5.274], [10.001, 1.376, 10.324], [14.188, 7.642, 3.459], [13.012, 13.707, 10.3], [5.158, 10.031, 6.124], [10.991, 8.511, 7.516]], "Si": [[14.279, 11.685, 1.111], [3.986, 2.52, 14.053], [13.732, 7.143, 12.466], [4.087, 1.675, 3.622], [4.811, 12.309, 6.464], [11.44, 13.519, 1.952], [0.459, 5.449, 3.412], [6.995, 3.289, 9.16], [7.189, 9.395, 6.789], [4.919, 3.163, 10.333], [0.285, 8.011, 5.659], [9.754, 9.33, 5.752], [10.843, 3.765, 5.885], [2.073, 9.414, 0.167], [8.07, 1.187, 9.114], [1.551, 5.174, 7.222], [9.382, 7.617, 8.907], [2.897, 4.218, 9.775], [4.395, 8.936, 0.404], [9.214, 5.3, 8.519], [12.874, 4.216, 3.713], [10.883, 13.774, 9.585], [7.247, 14.261, 12.755], [1.778, 10.312, 6.74], [4.422, 0.93, 10.81], [1.764, 4.874, 11.751]], "Te": [[4.479, 5.601, 4.538], [7.612, 2.352, 13.185], [9.773, 8.289, 11.35], [11.214, 14.25, 13.936], [5.105, 1.732, 5.928], [10.08, 0.539, 3.458], [10.864, 13.88, 7.051], [13.756, 13.459, 2.839], [3.387, 6.329, 8.487], [0.564, 12.774, 13.399], [6.78, 6.01, 13.216], [4.101, 13.818, 2.652], [1.551, 3.401, 13.973], [6.235, 11.853, 10.006], [2.996, 6.925, 12.399], [8.565, 4.383, 2.322], [13.945, 9.32, 11.264], [2.435, 10.325, 9.169], [5.087, 9.958, 2.598], [2.765, 0.098, 9.129], [11.304, 9.598, 3.832], [12.546, 3.293, 1.401], [1.675, 2.243, 4.084], [2.483, 12.372, 5.44], [5.737, 9.609, 12.808], [8.662, 10.826, 0.3]]}}, "structure_relaxed_by_dft": {"cubic_cell_side_angstrom": 14.485, "positions_angstrom": {"Ge": [[3.985, 12.372, 8.664], [7.3, 8.583, 2.301], [8.748, 13.528, 14.474], [5.445, 3.909, 12.653], [7.231, 2.448, 1.351], [6.517, 12.939, 3.317], [4.856, 3.042, 1.732], [8.597, 2.788, 5.414], [11.48, 6.676, 12.902], [1.772, 5.502, 1.308], [6.617, 14.412, 10.513], [7.882, 0.147, 2.079], [2.206, 4.774, 4.956], [1.624, 10.652, 12.489], [6.543, 13.972, 5.652], [4.252, 11.855, 12.19], [11.956, 12.003, 11.995], [5.715, 7.082, 0.892], [10.75, 11.293, 1.928], [1.094, 7.335, 14.266], [8.554, 0.607, 6.836], [4.253, 5.41, 1.93], [3.421, 0.424, 13.014], [10.665, 4.772, 0.758]], "Se": [[7.548, 4.461, 7.191], [10.938, 7.15, 0.715], [12.852, 2.531, 5.436], [7.314, 8.489, 9.002], [11.274, 4.36, 8.132], [14.214, 5.418, 11.063], [8.365, 4.694, 10.538], [11.334, 5.538, 4.513], [8.613, 11.195, 6.616], [1.508, 10.606, 2.114], [9.809, 12.052, 10.589], [14.106, 6.377, 7.074], [14.025, 10.066, 6.281], [10.884, 4.345, 12.91], [5.38, 13.603, 13.92], [2.517, 8.356, 5.665], [1.422, 3.328, 8.428], [12.549, 10.324, 0.661], [8.109, 7.863, 5.436], [10.073, 1.351, 10.335], [14.194, 7.592, 3.395], [12.996, 13.623, 10.393], [5.17, 9.985, 6.291], [11.086, 8.644, 7.629]], "Si": [[14.283, 11.751, 1.147], [3.993, 2.542, 14.041], [13.832, 7.187, 12.526], [4.108, 1.705, 3.61], [4.859, 12.3, 6.466], [11.469, 13.615, 1.992], [0.511, 5.435, 3.404], [7.096, 3.299, 9.234], [7.238, 9.412, 6.911], [4.987, 3.169, 10.353], [0.278, 8.015, 5.582], [9.809, 9.395, 5.857], [10.902, 3.704, 5.93], [2.013, 9.519, 0.162], [8.129, 1.17, 9.144], [1.632, 5.279, 7.225], [9.474, 7.658, 8.958], [3.019, 4.306, 9.794], [4.331, 9.006, 0.459], [9.287, 5.34, 8.562], [13.023, 4.167, 3.808], [10.887, 13.777, 9.61], [7.231, 14.369, 12.821], [1.79, 10.307, 6.698], [4.462, 0.944, 10.846], [1.855, 5.005, 11.743]], "Te": [[4.61, 5.584, 4.509], [7.684, 2.411, 13.191], [9.828, 8.171, 11.442], [11.217, 14.281, 14.023], [5.162, 1.729, 5.909], [10.072, 0.583, 3.448], [10.887, 13.922, 7.076], [13.784, 13.538, 2.888], [3.508, 6.407, 8.474], [0.5, 12.845, 13.509], [6.795, 6.06, 13.216], [4.071, 13.889, 2.673], [1.595, 3.485, 13.933], [6.151, 11.903, 10.093], [3.031, 7.054, 12.473], [8.559, 4.474, 2.272], [13.954, 9.371, 11.334], [2.338, 10.422, 9.156], [5.023, 9.834, 2.755], [2.834, 0.151, 9.093], [11.315, 9.637, 3.885], [12.665, 3.291, 1.471], [1.715, 2.302, 4.149], [2.568, 12.332, 5.361], [5.678, 9.783, 12.964], [8.651, 10.898, 0.401]]}}, "run_times": ["melt and quench on a learned NEP in LAMMPS, and an anneal on PET-MAD-S 1.6, 6 runs (100 atoms): 1,034 to 1,222 s each on 4 vCPUs (AMD EPYC, Intel Xeon).", "r²SCAN+rVV10 relaxation in VASP, 6 runs (100 atoms): 442 to 1,194 s each on 16 vCPUs (AMD EPYC, Intel Xeon).", "r²SCAN response to a field in VASP, 4 runs (100 atoms): 940 to 2,595 s each on 16 vCPUs (AMD EPYC, Intel Xeon).", "r²SCAN+rVV10 force constants in VASP, 4 runs (100 atoms): 547 to 782 s each on 16 vCPUs (AMD EPYC, Intel Xeon).", "r²SCAN+rVV10 elastic constants in VASP, 6 runs (100 atoms): 712 to 1,790 s each on 16 vCPUs (AMD EPYC, Intel Xeon).", "HSE06 levels in VASP, 4 runs (100 atoms): 151 to 200 s each on 16 vCPUs (AMD EPYC).", "r²SCAN optical spectrum in VASP, 4 runs (100 atoms): 336 to 923 s each on 16 vCPUs (AMD EPYC, Intel Xeon)."]}